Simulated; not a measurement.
{"formula": "Cs2HgSn3S8", "space_group": "P2_12_12_1", "property": "Bader charges", "method": {"name": "r²SCAN+rVV10, with Bader's analysis of the density", "program": "our DFT code", "known_error": "In our tests on over 100 crystals, our DFT code's and VASP's mean charges of an element differed by 0.01 e in the median, and by about 0.3 e at most, in perchlorates, where our DFT code's match a calculation with all the electrons."}, "notes": ["Sites are numbered by element in the order of the structure's list, and are given only where an element's atoms differ by 0.05 e or more.", "A Bader charge is not an oxidation state: in a salt it's usually smaller, and in an alloy it also counts how the atoms share the space.", "Our own script averages the atoms' charges, and gives any maximum of the density on a bond between two like atoms of a non-metal or metalloid to those atoms.", "The values leave out spin–orbit coupling.", "The remaining notes are on the crystal's structure and ground state.", "The gap in r²SCAN+rVV10 is typically 20 to 30% too narrow, by our tests."], "values": {"mean_charges_e": {"Cs": 0.84, "Hg": 0.53, "Sn": 1.57, "S": -0.86}, "charges_of_unlike_sites_e": {"S1": -0.89, "S2": -0.89, "S3": -0.82, "S4": -0.82, "S5": -0.85, "S6": -0.84, "S7": -0.94, "S8": -0.86}, "mean_basin_volumes_Å3": {"Cs": 39.5, "Hg": 24.7, "Sn": 18.1, "S": 32.8}}, "structure": {"cell": {"a": 7.676, "b": 12.216, "c": 17.966}, "sites": [["Cs", "4a", 0.2353, 0.1836, 0.1594], ["Cs", "4a", 0.2468, 0.1297, 0.5515], ["Hg", "4a", 0.0262, 0.9956, 0.3488], ["Sn", "4a", 0.0147, 0.4787, 0.653], ["Sn", "4a", 0.2318, 0.4242, 0.9845], ["Sn", "4a", 0.2364, 0.4487, 0.322], ["S", "4a", 0.0059, 0.1013, 0.7385], ["S", "4a", 0.0018, 0.614, 0.5518], ["S", "4a", 0.0246, 0.8815, 0.2283], ["S", "4a", 0.0334, 0.8687, 0.4617], ["S", "4a", 0.2305, 0.8625, 0.8528], ["S", "4a", 0.2316, 0.6282, 0.1594], ["S", "4a", 0.2365, 0.6178, 0.9506], ["S", "4a", 0.2421, 0.6422, 0.3575]], "relaxed_in": "r²SCAN+rVV10", "starting_structure": "a measured one from the Crystallography Open Database"}, "ground_state": {"method": "r²SCAN+rVV10", "program": "our DFT code", "energy_above_hull_meV_per_atom": 3, "magnetic_order": "none"}, "run_times": {"this_property": ["Our DFT code, r²SCAN+rVV10 single point with Bader charges (56 atoms, 45 k-points): 3.2 min on 16 vCPUs (Intel Xeon)."]}}